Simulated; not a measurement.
{"formula": "LiScGeSe3", "space_group": "P2_1/m", "property": "spin–orbit splittings at the band edges", "method": {"name": "r²SCAN with spin–orbit coupling", "program": "dft", "known_error": "In our tests on 11 semiconductors with no atom heavier than tellurium, r²SCAN's split-off energies were typically 5% under the measured ones (in Carrier and Wei, arXiv:cond-mat/0403409), while its gaps are usually too narrow, and its spin splittings have had only one test against measurement (Sakano et al., arXiv:1205.3005)."}, "notes": ["The bands, and so the gap, were made self-consistent with spin–orbit coupling, with no atom moved.", "The crystal has an inversion, which with time reversal keeps every level twofold, so no band's spins are split.", "Coordinates of k are in the reciprocal axes of the conventional cell.", "The remaining notes are on the crystal's structure and ground state.", "The gap in r²SCAN+rVV10 is typically 20 to 30% too narrow, by our tests."], "caution": "The crystal's structure or ground state is in some doubt; see the notes after the results.", "values": {"r²SCAN_gap_without_the_coupling_eV": 1.21, "r²SCAN_gap_with_the_coupling_eV": 1.19, "valence_top_at": "near k = (0, 0.07, 0)", "conduction_bottom_at": "zone-boundary point k = (0.5, 0, −0.5)", "valence_spin_splitting_meV": 0, "valence_spin_splitting_coefficient_α_eV_Å": 0, "conduction_spin_splitting_meV": 0, "conduction_spin_splitting_coefficient_α_eV_Å": 0}, "structure": {"cell": {"a": 6.416, "b": 3.807, "c": 11.009, "beta": 99.9}, "sites": [["Li", "2e", 0.0393, 0.25, 0.1514], ["Sc", "2e", 0.5417, 0.25, 0.1525], ["Ge", "2e", 0.3789, 0.25, 0.5659], ["Se", "2e", 0.2387, 0.25, 0.9471], ["Se", "2e", 0.676, 0.25, 0.7487], ["Se", "2e", 0.833, 0.25, 0.3599]], "relaxed_in": "r²SCAN+rVV10", "starting_structure": "a calculated one from the Open Quantum Materials Database"}, "ground_state": {"method": "r²SCAN+rVV10", "program": "dft", "energy_above_hull_meV_per_atom": 26, "magnetic_order": "none"}, "notes_on_the_results": {"notes": ["Without the coupling, neither edge is a threefold level that lies clear of the other bands, so no split-off energy is given.", "The remaining notes are on the crystal's structure and ground state.", "The crystal's relaxation moved far from the starting structure."]}, "run_times": {"this_property": ["r²SCAN single point, 2 runs (12 atoms): 10 s (36 k-points) and 25 s (150 k-points) on 4 vCPUs (Intel Xeon).", "r²SCAN single point with band energies (12 atoms, 36 k-points, bands at 101 k-points): 10 s on 16 vCPUs (Intel Xeon).", "r²SCAN single point with band energies, 2 runs (12 atoms, 36 k-points): 14 s (bands at 19 k-points) and 19 s (bands at 36 k-points) on 4 vCPUs (Intel Xeon).", "r²SCAN+SOC single point with band energies (12 atoms, 36 k-points, with a search for the band edges over many further k-points): 14 s on 16 vCPUs (Intel Xeon).", "Together these used 11 vCPU-minutes."]}}